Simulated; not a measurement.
{"formula": "BaGaSb3", "space_group": "Cc", "property": "refractive index and optical absorption", "method": {"name": "r²SCAN+rVV10 by independent particles, moved to HSE06's gap, without excitons, local fields, phonons or spin–orbit coupling", "program": "dft", "known_error": "In our tests on 54 crystals with direct gaps over 1.2 eV, it missed the refractive index measured below the gap by 3% on average, while Abbe numbers were about a quarter too high, and absorption near the edge was often only half the measured."}, "notes": ["Local fields, which are strong in a molecule or a molecular ion, would lower the index most along its bonds, and can halve the birefringence. If p, d or f levels of Sb form a band edge, spin–orbit coupling mixes them, which can brighten a weak or forbidden transition, though not one that parity forbids, and can shrink the spread between polarisations.", "The onsets share the error of HSE06's gap. In our tests on 150 semiconductors to which it gave 1 to 4 eV, HSE06 missed the measured gap by 0.3 eV on average, and was up to about 1 eV too narrow in ionic ones.", "Coordinates of k are in the reciprocal axes of the conventional cell.", "The remaining notes are on the crystal's structure and ground state.", "Without spin–orbit coupling, a narrow gap in r²SCAN+rVV10 of a compound of Sb, Te, Hg or Tl can be too wide as well as too narrow."], "caution": "Some of these results are doubtful; see the notes after them.", "values": {"refractive_index_at_long_wavelengths": 4.05, "electronic_permittivity": 16.4, "refractive_index_at_589_nm": 4.26, "refractive_index_at_589_nm_by_polarisation": {"along b": 4.15, "at 13° from a": 3.8, "at 10° from c": 4.83}, "birefringence_at_long_wavelengths": 0.688, "birefringence_at_589_nm": 1.028, "abbe_number": null, "onset_of_direct_absorption_at_1_per_μm_eV": 1.28, "onset_above_band_gap_eV": 0.13, "onset_of_direct_absorption_at_10_per_μm_eV": 1.5, "direct_absorption_at_589_nm_per_μm": 47, "efficiency_of_an_ideal_solar_cell_0.5_μm_thick_by_direct_absorption_percent": 29.4}, "structure": {"cell": {"a": 8.126, "b": 9.733, "c": 8.596, "beta": 92.48}, "sites": [["Ba", "4a", 0, 0.1475, 0], ["Ga", "4a", 0.0373, 0.4833, 0.5613], ["Sb", "4a", 0.2956, 0.3663, 0.1441], ["Sb", "4a", 0.3366, 0.0142, 0.3013], ["Sb", "4a", 0.4886, 0.2541, 0.9053]], "relaxed_in": "r²SCAN+rVV10", "starting_structure": "a calculated one from the Alexandria database"}, "ground_state": {"method": "r²SCAN+rVV10", "program": "dft", "energy_above_hull_meV_per_atom": 114, "magnetic_order": "none"}, "notes_on_the_results": {"notes": ["Every transition is moved up by 0.25 eV, which makes the least direct gap 1.21 eV, as in HSE06. The band gap in HSE06 is 1.15 eV, and without phonons nothing is absorbed between the two.", "The transition across r²SCAN+rVV10's least direct gap, at a point near k = (0, 0.76, 0), is weak: its Kane energy 2|p|²/m is 0.59 eV, as a mean over polarisations. The first transition at that point whose mean Kane energy is 1 eV or more lies 0.44 eV higher.", "Some polarisation reaches 1 per μm at 1.23 eV, and at 1.35 eV all of them do, a spread of 0.11 eV. The first polarisation lies along b and the last at 23° from c, 90° apart.", "Up to 8 eV, the mean ε₂, smoothed by 0.1 eV, has peaks of 21 at 1.7 eV and 21 at 2.4 eV.", "Light of 589 nm lies above the direct gap, so the index there is the real part of a complex one, which we haven't tested and which can change fast with the wavelength. The mean index doesn't rise from 656 nm to 486, where it is 4.62 and 3.75, so it has no Abbe number.", "Sunlight (AM1.5G) offers 42.4 mA/cm² above the band gap of 1.15 eV, of which a film 500 nm thick on a mirror, with no reflection at its front, absorbs 37.3 by direct transitions. With only the radiative loss of a perfect absorber with that gap, a film's efficiency would be 29.4%.", "Spin–orbit coupling, which is left out, narrows the least direct gap by 0.20 eV, and may move the onsets by as much."]}, "run_times": {"this_property": ["HSE06 single point with band energies (10 atoms, 63 k-points, bands at 11 k-points): 40 s on 32 vCPUs (AMD EPYC).", "r²SCAN+rVV10 single point with independent-particle optics (10 atoms, 100 k-points, 50-point k-mesh for the optics, 137 bands, k·p interpolation between the k-points): 95 s on 4 vCPUs (AMD EPYC).", "r²SCAN+rVV10 single point with independent-particle optics (10 atoms, 100 k-points, 1 k-point for the optics, 27 empty bands): 58 s on 4 vCPUs (AMD EPYC).", "Together these used 32 vCPU-minutes."]}}